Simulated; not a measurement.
{"formula": "Ca2V2O7", "space_group": "P-1", "property": "a calculation that gave no result", "of": {"calculation": "a search for hops in a learned potential", "settings": {"ion": "Ca", "by": "interstitial"}}, "method": {"name": "a search for hops in a learned potential, for the crystal as relaxed in r²SCAN", "program": "UPET 0.3.1, and the DFT code"}, "notes": ["The remaining notes are on the crystal's structure and ground state.", "In our tests on thirteen oxides of pentavalent V, the gap in r²SCAN was from 13% narrower than the measured one to 30% wider, and more often wider."], "structure": {"cell": {"a": 6.662, "b": 6.943, "c": 7.023, "alpha": 85.81, "beta": 63.82, "gamma": 82.68}, "sites": [["Ca", "2i", 0.2361, 0.4482, 0.2375], ["Ca", "2i", 0.244, 0.841, 0.8292], ["V", "2i", 0.2246, 0.9493, 0.3447], ["V", "2i", 0.3021, 0.3334, 0.7338], ["O", "2i", 0.0384, 0.9044, 0.6299], ["O", "2i", 0.1403, 0.1807, 0.9213], ["O", "2i", 0.1555, 0.4464, 0.6037], ["O", "2i", 0.2546, 0.7862, 0.1711], ["O", "2i", 0.3643, 0.5061, 0.8604], ["O", "2i", 0.3885, 0.1295, 0.238], ["O", "2i", 0.4524, 0.8, 0.4364]], "relaxed_in": "r²SCAN", "starting_structure": "a calculated one from the Materials Project"}, "ground_state": {"method": "r²SCAN", "program": "dft", "energy_above_hull_meV_per_atom": 0, "magnetic_order": "none"}, "notes_on_the_results": {"notes": ["No barrier is given for interstitial Ca, since the search in the learned potential failed to reach the saddle of a hop that may decide the barrier, and a second search, in PET-OMat, gave no sound path either. So DFT had no sound path to calculate. The search ran in the learned potential PET-MAD, in a supercell of 88 atoms that repeats every 10.2 Å, with the crystal's lattice held. The interstitial and its saddles were then relaxed again in a cell of 264 atoms (13.3 Å), whose energies are given. The potential has no notion of charge. The interstitial can rest in several forms. Form A is at (0.40, 0.09, 0.99), with 5 O at 2.19 to 2.35 Å, 1 more O at 2.65 Å and 3 V at 2.76 to 2.82 Å. Form B, which is 0.09 eV lower, is a pair of Ca atoms 2.90 Å apart that share one Ca1 site. Form C, which is 0.10 eV higher, is at (0.24, 0.01, 0.04), with 6 O at 2.21 to 2.45 Å and 2 V at 2.79 to 3.18 Å. Form D, which is 0.43 eV higher, is at (0.15, 0.70, 0.45), with 6 O at 2.21 to 2.54 Å, 1 more O at 2.85 Å and 3 V at 2.92 to 3.21 Å (2 atoms of O and V have moved up to 1.2 Å). Energies are counted from the interstitial's lowest form. The interstitial's lowest hops are one from form A to form A, of 1.81 Å, with its saddle at 0.27 eV; one from form A to form C, of 2.36 Å, at 0.27 eV; one from form B to form A, in which 3 atoms move together, by 3.24, 2.46 and 1.16 Å, at 0.53 eV; one from form B to form A, in which 3 atoms move together, by 2.69, 2.46 and 1.16 Å, at 0.54 eV; one from form A to form C, in which 2 atoms move, but not in step, by 3.85 and 1.92 Å, at 0.64 eV (0.81 in the smaller cell). Of 39 candidate hops, 14 were followed to a saddle. As the potential relaxes them, without DFT, the hops that it followed to a saddle cross the crystal along a at 0.64 eV, which is at best an upper limit. That figure doesn't count as a value. Halfway along, and roughly relaxed by the potential in the smaller cell, 3 hops whose saddles weren't reached lie at 0.15 eV (though its saddle is probably over 0.52), 0.46 eV (though its saddle is probably over 0.52) and 0.56 eV. The search broke down there, so that is no result. The search was then repeated with PET-OMat as the potential. As the potential relaxes them, without DFT, the hops that it followed to a saddle cross the crystal along a at 0.64 eV, which fails a check and may be far off. That figure doesn't count as a value. Halfway along, and roughly relaxed by the potential in the smaller cell, one hop whose saddle wasn't reached lies at 0.94 eV. The search broke down there, so that is no result. Every barrier, place, length and energy here, but the perfect crystal's, comes from structures that the learned potential relaxed and DFT didn't. Fixed settings of the search for hops, unless a run says otherwise: BFGS relaxes the defect's forms to 0.015 eV/Å or for 150 steps, whichever comes first. Each hop is first relaxed halfway along, in up to 5 of the roomiest ways past the atoms in between. Only hops that may bear on a barrier, and a few more, get a band, by one of those ways. Another way gets one only if its middle lies below that band's top, so a lower way can be missed. A band starts with 5 to 9 images between its ends, and has springs of 1 eV/Å² and the improved tangent. FIRE moves it to 0.3 eV/Å or for 25 steps, and then, with its top image climbing and looser limits for the others, to 0.04 eV/Å or for 80 steps. A band that passes a resting place is split there. A top image that hasn't settled is then moved on its own, by BFGS. A hop is given up if its ends relax to other places, if over 0.12 eV/Å is left on its top image, or if an atom jumps over 2.2 Å between images. In a larger cell BFGS relaxes each form and saddle to 0.01 eV/Å or for 110 steps, with a saddle kept from moving along its band. Any band still running 120 minutes into the search is stopped, and so is any relaxation at 180 minutes. Within one search, any second potential only recalculates the energies, with no atom moved, and its figures aren't given here."]}, "run_times": {"this_calculation": ["The learned potential PET-MAD, relaxations and nudged elastic bands for an interstitial's hops, then single points of the smaller cell in PET-OMat (89 atoms, at least 14 paths, minima and saddles relaxed again with 265 atoms): 68 min on 16 vCPUs (Intel Xeon).", "The learned potential PET-OMat, relaxations and nudged elastic bands for an interstitial's hops, then single points of the smaller cell in PET-MAD (89 atoms, at least 18 paths, minima and saddles relaxed again with 265 atoms): 66 min on 16 vCPUs (AMD EPYC).", "Together these used 36 vCPU-hours."]}}